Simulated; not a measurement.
{"formula": "Bi2CuZrS5", "space_group": "Cmc2_1", "property": "relaxed structure and formation energy", "method": {"name": "r²SCAN+rVV10", "program": "dft", "known_error": "On layered crystals in our tests, it missed measured formation enthalpies by 0.08 eV per atom and volumes by 1.9% on average. Its competing phases and elements may have used any of our builds. Put on one zero, their energies agreed within 0.13 meV per atom in nine of ten, but about one magnetic run in fifty ended in another state."}, "notes": ["DFT took every step of the relaxation. No distortion of lower symmetry was looked for, except any that an order of spins or orbitals brings, so the crystal may be unstable against one.", "The hull is built from a list of measured and predicted phases of these elements, in the same method. Most of those were relaxed by a learned potential and then loosely by DFT, which in a few left the potential's cell as it was.", "In our tests the cohesive energies of 22 transition metals missed by 0.4 eV per atom on average, and a compound carries its elements' errors in proportion.", "Without spin–orbit coupling, which lowers free atoms of Tl, Pb, Bi and Po, the cohesive energy is too high.", "The states at the Fermi level are averaged over about 0.1 eV.", "A label such as Bi1 counts that element's sites, in the structure's order.", "Our list of phases has no other structure of this formula, so none was compared."], "caution": "Some of these results are doubtful; see the notes after them.", "values": {"formation_energy_eV_per_atom": -0.792, "energy_above_hull_meV_per_atom": 65, "cohesive_energy_eV_per_atom": 4.19, "band_gap_eV": 0.0, "states_at_fermi_level_per_eV_per_atom": 0.23, "unenhanced_sommerfeld_coefficient_mJ_per_K2_per_mol_of_atoms": 0.55, "density_g_per_cm3": 6.26, "volume_Å3_per_atom": 21.6, "magnetic_order": "none", "formation_energy_with_spin_orbit_eV_per_atom": -0.767, "band_gap_with_spin_orbit_eV": 0.0, "states_at_fermi_level_with_spin_orbit_per_eV_per_atom": 0.23, "dimensions_of_bonding": 2, "is_polar": true, "nearest_neighbours_Å": {"Cu–S": 2.28, "Zr–S": 2.46, "Bi–S": 2.66}, "neighbours": {"Bi1": "6 S at 2.75 to 3.21 Å [2 more S at 3.70 Å]", "Bi2": "7 S (2 at 2.66 and 5 at 3.03 to 3.18 Å, the nearest two 88° apart) [1 more S at 3.71 Å]", "Cu": "4 S (1 at 2.28 and 3 at 2.29 Å) and 2 Zr at 2.94 Å [CuS₄ tetrahedron, angles 102 to 114°]", "Zr": "6 S at 2.46 to 2.76 Å and 2 Cu at 2.94 Å [ZrS₆ octahedron, uneven bonds, angles 82 to 97°]", "S1": "2 Cu at 2.29 Å, 1 Zr at 2.46 Å and 1 Bi at 2.88 Å", "S2": "2 Zr at 2.63 Å and 3 Bi (1 at 2.80 and 2 at 3.13 Å)", "S3": "1 Cu at 2.29 Å, 2 Zr at 2.54 Å and 1 Bi at 3.18 Å", "S4": "4 Bi (2 at 2.75 and 2 at 3.03 Å) and 1 Zr at 2.76 Å", "S5": "1 Cu at 2.28 Å and 4 Bi (2 at 2.66 and 2 at 3.21 Å)"}, "shortest_distances_of_other_pairs_Å": {"Bi–Bi": 3.69, "Cu–Cu": 3.69, "Zr–Zr": 3.69, "Bi–Zr": 3.91, "Bi–Cu": 3.91}, "lowest_mixture_of_other_formulas": [{"formula": "Bi2S3", "space_group": "Pnma", "share_of_atoms": 0.556, "formation_energy_eV_per_atom": -0.454, "structure_is_from": "the Materials Project"}, {"formula": "CuZr2S4", "space_group": "Fd-3m", "share_of_atoms": 0.389, "formation_energy_eV_per_atom": -1.555, "structure_is_from": "the Materials Project"}, {"formula": "Cu", "share_of_atoms": 0.056}], "energy_above_that_mixture_meV_per_atom": 65}, "structure": {"cell": {"a": 3.686, "b": 16.556, "c": 12.742}, "sites": [["Bi", "4a", 0, 0.1124, 0], ["Bi", "4a", 0, 0.1222, 0.3387], ["Cu", "4a", 0, 0.4376, 0.2126], ["Zr", "4a", 0, 0.1869, 0.6339], ["S", "4a", 0, 0.0395, 0.6095], ["S", "4a", 0, 0.2812, 0.9924], ["S", "4a", 0, 0.3069, 0.2711], ["S", "4a", 0, 0.3527, 0.6531], ["S", "4a", 0, 0.4919, 0.8663]], "relaxed_in": "r²SCAN+rVV10", "before_relaxation": {"source": "a calculated one from the Alexandria database", "space_group": "Cmc2_1", "cell": {"a": 3.716, "b": 16.718, "c": 12.972}, "sites": [["Bi", "4a", 0, 0.1114, 0], ["Bi", "4a", 0, 0.1217, 0.337], ["Cu", "4a", 0, 0.4363, 0.2075], ["Zr", "4a", 0, 0.1873, 0.6273], ["S", "4a", 0, 0.0403, 0.6051], ["S", "4a", 0, 0.2798, 0.9869], ["S", "4a", 0, 0.305, 0.2621], ["S", "4a", 0, 0.3524, 0.65], ["S", "4a", 0, 0.4936, 0.8604]]}}, "notes_on_the_results": {"notes": ["The values with spin–orbit coupling rest on a further run, with no atom moved. All the others leave it out. In our tests on four compounds of Pb, formation energies lay 0.12 eV per atom below measured enthalpies on average without the coupling, and 0.03 below with it. The coupling's change in the states at the Fermi level is only rough, above all near a band's edge, since its tetrahedra aren't corrected for the bands' curvature.", "Through its 6 S, Bi1 shares edges with 4 Bi and 2 Zr, and corners with 6 Bi (Bi–S–Bi 122 to 159°), 4 Cu and 1 Zr. Through its 7 S, Bi2 shares faces with 2 Bi, edges with 2 Bi and 3 Zr, and corners with 6 Bi, 3 Cu and 2 Zr. Through its 4 S, Cu shares edges with 2 Zr, and corners with 7 Bi and 2 Cu (Cu–S–Cu 107°). Through its 6 S, Zr shares edges with 5 Bi, 2 Cu and 2 Zr, and corners with 3 Bi.", "The strongest bonds, judged by their lengths, form layers, and the shortest contact between those is Bi–S at 3.13 Å. The longer bonds between the layers would make it count as three-dimensional if all were about 0.1 Å shorter, so calling it layered says little about how firmly the layers hold.", "Started from a learned potential's guess instead, DFT relaxes the crystal into another form, which isn't clearly lower.", "The formation energy is relative to rhombohedral Bi, fcc Cu, ω-Zr (lower in r²SCAN+rVV10 than its usual form) and orthorhombic S₈.", "No lower state came from starting with parallel spins.", "Its electrons could fill whole bands, but these overlap the next by at least 1.08 eV."]}, "run_times": {"relaxation_and_ground_state": ["The learned potential PET-MAD, first guess at the structure, which DFT may not use (18 atoms): 17 s on 4 vCPUs (AMD EPYC).", "r²SCAN+rVV10 single point, 2 runs (18 atoms, 24 k-points, spin-polarised): 22 to 30 s each on 4 vCPUs.", "r²SCAN+rVV10 single point, 14 runs: from 9 s (18 atoms, 120 k-points, light settings) to 55 s (36 atoms, 72 k-points, spin-polarised, light settings) on 16 vCPUs (AMD EPYC), summing to 5.6 min.", "r²SCAN+rVV10 relaxation, 5 runs (18 atoms): from 23 s (81 k-points, 7 steps) to 57 s (120 k-points, spin-polarised, 9 steps) on 16 vCPUs (AMD EPYC), summing to 3.0 min.", "r²SCAN+rVV10 single point with band energies (18 atoms, 144 k-points, bands at 133 k-points): 31 s on 16 vCPUs (AMD EPYC).", "r²SCAN+rVV10 single point with density of states (18 atoms, 81 k-points, 648-point k-mesh for the density of states): 22 s on 16 vCPUs (AMD EPYC).", "r²SCAN+rVV10+SOC single point with density of states (18 atoms, 81 k-points, 648-point k-mesh for the density of states): 89 s on 16 vCPUs (AMD EPYC).", "Together these used 3.0 vCPU-hours."]}}